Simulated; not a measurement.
{"formula": "CuZn2InS4", "space_group": "I-42m", "property": "self-trapping of a carrier as a small polaron", "of": {"carrier": "electron"}, "method": {"name": "r²SCAN supercell at one k-point, searched from several distortions in PBEsol, with the carrier's self-interaction avoided by taking its energy from an orbital of the distorted, neutral cell and its forces from a run with a twentieth of it, and corrected for the cell's size", "program": "VASP 6.6.1, with our DFT code for the permittivities, and pydefect 0.10.1 for the correction", "known_error": "In 34 cases in oxides and halides, of which only three were free holes, it agreed with measurement on whether a carrier traps itself."}, "notes": ["The supercell has 48 atoms, and its images lie 10.2 Å apart. In that cell, at one mean-value k-point, away from Γ, VASP relaxed one starting distortion with PBEsol, and then with r²SCAN the lowest that stayed localised. In r²SCAN, at that k-point, the undistorted cell's lowest empty orbital is 56% on S, 28% on In, 8% on Zn and 8% on Cu, counting only what lies within spheres about the atoms, which would miss much of it if it is s-like. The electron's level is the energy of the lowest empty orbital of the distorted, neutral cell.", "A starting distortion around a single atom was calculated for In, and for no other element.", "The remaining notes are on the crystal's structure and ground state.", "r²SCAN puts Cu's and Ag's filled d levels too high, so such a compound's gap is typically 0.6 to 1.1 eV too narrow, and can close."], "structure": {"cell": {"a": 5.454, "c": 10.958}, "sites": [["Cu", "2a", 0, 0, 0], ["Zn", "4d", 0, 0.5, 0.25], ["In", "2b", 0, 0, 0.5], ["S", "8i", 0.2362, 0.2362, 0.1286]], "relaxed_in": "r²SCAN", "starting_structure": "a calculated one from the Materials Project"}, "values": {"trapping_energy_eV": 0.0}, "ground_state": {"method": "r²SCAN", "program": "our DFT code", "energy_above_hull_meV_per_atom": 5, "magnetic_order": "none"}, "notes_on_the_results": {"notes": ["A localised electron is only metastable, and costs 0.72 eV more than a free one at the conduction-band bottom. So the trapping energy is given as 0. Its level lies 0.14 eV above that edge, and the distortion costs 0.58 eV.", "35% of its orbital is on one In, with 44% in all on four S nearby. The In's 4 bonds to S, of 2.47 Å, lengthen by 0.16 Å.", "These energies already include pydefect's correction for the cell's small size, mostly for the ions' polarisation beyond it. It lowers the electron's energy by 0.09 eV and deepens its level by 0.18 eV, but those parts depend on the supercell, and only the totals belong to the crystal. The correction uses a high-frequency permittivity of 6.5 to 6.6 by axis, and a static permittivity of 9.5 to 9.8 by axis."]}, "run_times": {"this_property": ["Our DFT code, r²SCAN single point (8 atoms, 75 k-points): 5 s on 4 vCPUs (Intel Xeon 6975P-C).", "Our DFT code, r²SCAN DFPT Γ-point phonons, permittivity and Born charges with their ground state (8 atoms, 147 k-points, further k-points of its own for the field's response): 79 s on 4 vCPUs (Intel Xeon 6975P-C).", "pydefect, finite-size charge corrections, 2 runs: 2 to 3 s each on 4 vCPUs (Intel Xeon)."]}}